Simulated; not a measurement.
{"formula": "Bi2Ga2Al2O9", "space_group": "Pbam", "property": "surface energy and band edges", "of": {"face": "(1 0 0)", "termination": "Bi, with Ga at 1.40 Å beneath it as cut"}, "method": {"name": "r²SCAN on a slab, with HSE06 for the band edges that are marked so", "program": "dft", "known_error": "In our tests on ten faces, ionisation energies were on average 0.4 eV off in HSE06 and 0.8 in r²SCAN, and up to 1.1 and 1.7 too low (MgO), and seven faces' affinities 0.3 and 0.4 eV off on average, and up to 0.9 and 1.2; the surface energy is untested."}, "notes": ["The band edges are the crystal's own, and leave out the face's states in the gap.", "The cut isn't flat, but goes round some atoms.", "The slab is bare and stoichiometric. A learned potential (PET-OMat) chose its cut and starting positions, from which r²SCAN relaxed it, with its middle held. A reconstruction may have been missed.", "The remaining notes are on the crystal's structure and ground state.", "With spin–orbit coupling a gap in r²SCAN is usually too narrow, so it needn't be nearer the real one than the gap without."], "caution": "The crystal's structure or ground state is in some doubt; see the notes after the results.", "structure": {"cell": {"a": 7.865, "b": 8.199, "c": 5.763}, "sites": [["Bi", "4g", 0.1694, 0.3346, 0], ["Ga", "4h", 0.1527, 0.6647, 0.5], ["Al", "4e", 0, 0, 0.2578], ["O", "2d", 0, 0.5, 0.5], ["O", "4g", 0.1407, 0.0716, 0], ["O", "4h", 0.1284, 0.0893, 0.5], ["O", "8i", 0.1294, 0.8002, 0.2438]], "relaxed_in": "r²SCAN", "starting_structure": "a calculated one from the Materials Project", "slab": {"atoms": 90, "thickness_A": 23.6, "surface_cell": {"a": 5.76, "b": 8.2, "gamma": 90.0}}}, "values": {"surface_energy_J_per_m2": 1.21, "ionisation_energy_eV": 5.04, "electron_affinity_eV": 1.79, "ionisation_energy_hse06_eV": 5.56, "electron_affinity_hse06_eV": 1.51, "gap_at_face_eV": 2.44, "filled_surface_states_above_valence_top_eV": 0.8, "tensile_surface_stress_averaged_over_directions_N_per_m": -0.4, "outer_atoms_move_out_from_slab_middle_A": {"Bi": -0.08}}, "ground_state": {"method": "r²SCAN", "program": "dft", "energy_above_hull_meV_per_atom": 0, "magnetic_order": "none"}, "notes_on_the_results": {"notes": ["Relaxing forms new Ga–O bonds of 1.95 Å in place of severed ones.", "The cut breaks 4.2 Bi–O (2.17 Å) and 4.2 Ga–O (1.83 Å) bonds per nm², besides 8.5 Bi–O (2.95 Å) contacts, for the two new faces together.", "The values leave out spin–orbit coupling, which takes the crystal's gap from 3.24 to 3.10 eV, and can move both band edges.", "The remaining notes are on the crystal's structure and ground state.", "Learned potentials relaxed some other structures of this formula and put them higher, and DFT didn't calculate them, so one may still be lower.", "Without spin–orbit coupling, a wide gap in r²SCAN of an oxide of Bi is typically within about 10% of the measured edge of absorption."]}, "run_times": {"this_property": ["The learned potential PET-OMat, first guess at the structure, which DFT may not use (30 atoms): 13 s on 4 vCPUs (AMD EPYC).", "The learned potential PET-OMat, screening and relaxations of candidate slabs, 3 runs (at most 128 atoms): from 3.9 min (1 face) to 16 min (13 faces) on 16 vCPUs (AMD EPYC), summing to 29 min.", "r²SCAN relaxation in a fixed cell, 6 runs (cell with vacuum): from 3.0 min (60 atoms, 6 k-points, 7 steps) to 54 min (150 atoms, 6 k-points, 10 steps) on 16 vCPUs, summing to 96 min.", "r²SCAN single point, 6 runs (cell with vacuum): from 68 s (60 atoms, 12 k-points) to 4.4 min (150 atoms, 6 k-points) on 16 vCPUs, summing to 13 min.", "r²SCAN single point, 5 runs: from 18 s (30 atoms, 36 k-points) to 1.7 min (60 atoms, 6 k-points, cell with vacuum) on 4 vCPUs (Intel Xeon), summing to 4.2 min.", "r²SCAN single point with band energies, 3 runs (cell with vacuum): from 9.1 min (90 atoms, 12 k-points, bands at 22 k-points) to 30 min (150 atoms, 6 k-points, bands at 14 k-points) on 16 vCPUs, summing to 48 min.", "r²SCAN single point with band energies, 2 runs (30 atoms, bands at 1 k-point): 18 s (16 k-points) and 18 s (24 k-points) on 4 vCPUs (Intel Xeon).", "HSE06 single point with band energies (30 atoms, 16 k-points, bands at 1 k-point): 1.9 min on 16 vCPUs (AMD EPYC).", "HSE06 single point, 2 runs (60 atoms, 6 k-points, cell with vacuum): 15 to 16 min each on 16 vCPUs.", "Together these used 59 vCPU-hours.", "These runs were for 3 cuts of its faces together."]}}